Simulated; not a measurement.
{"formula": "Ba2ZnAl", "space_group": "R3m", "property": "one free layer's structure and bands, and the energy to peel it off the crystal", "method": {"name": "r²SCAN+rVV10", "program": "dft", "known_error": "Layers with moments or a Hubbard U are all but untested against measurement, and in our tests of r²SCAN+rVV10 on others its exfoliation energies lay within the wide scatter of measurements for three crystals and 35% under the one measurement for a fourth, and of gapless layers only graphene has been compared, whose work function it put 0.3 eV too low."}, "notes": ["Energies are for each Å² that the layer has in the crystal.", "The layer's values leave out spin–orbit coupling.", "The free layer keeps the order of spins that it has within the crystal, and no other was tried.", "r²SCAN can give a metal moments that the real one lacks, so the layer's may be false, and so may the bands that it has with them.", "The layer was relaxed with about 14 Å of vacuum between its images, keeping its symmetry, and wasn't tested for distortions or unstable vibrations. Its cell is converged to about 0.3% by its stress, with any steps made between relaxations in fixed cells.", "The space group and the ground state are the bulk crystal's, as are the sizes of the errors in the later notes, though their warnings about the method hold for the layer too.", "The remaining notes are on the crystal's structure and ground state.", "r²SCAN+rVV10 can give a metal moments that are too large, or that the real one lacks, and can choose the wrong order."], "caution": "Some of these results are doubtful; see the notes after them.", "structure": {"free_layer": {"layer_group_in_its_standard_setting": "p-6m2", "cell": {"a": 4.674, "b": 4.674, "gamma": 120.0}, "columns": ["element", "x", "y", "height_Å"], "atoms": [["Ba", 0.0, 0.0, -2.165], ["Ba", 0.0, 0.0, 2.165], ["Zn", 0.3333, 0.6667, 0.0], ["Al", 0.6667, 0.3333, 0.0]], "relaxed_in": "r²SCAN+rVV10"}, "bulk_crystal": {"cell": {"a": 4.574, "c": 26.486}, "sites": [["Ba", "3a", 0, 0, 0], ["Ba", "3a", 0, 0, 0.1744], ["Zn", "3a", 0, 0, 0.4204], ["Al", "3a", 0, 0, 0.754]], "relaxed_in": "r²SCAN+rVV10", "starting_structure": "a calculated one from the Alexandria database"}}, "values": {"exfoliation_energy_meV_per_Å2": 33.4, "exfoliation_energy_meV_per_atom": 151, "layer_band_gap_eV": 0.0, "layer_states_at_fermi_level_per_eV_per_atom": 0.83, "layer_work_function_eV": 2.42, "layer_magnetic_order": "ferromagnetic", "layer_net_moment_μB_per_formula_unit": 0.58, "layer_thickness_between_outermost_nuclei_Å": 4.33, "layer_strain_when_freed_percent": 2.2, "layer_spacing_in_the_crystal_Å": 8.83, "shortest_contact_between_layers_Å": 4.97}, "ground_state": {"method": "r²SCAN+rVV10", "program": "dft", "energy_above_hull_meV_per_atom": 40, "magnetic_order": "ferromagnetic", "kind_of_order_is_decided_in_this_method": false}, "notes_on_the_results": {"notes": ["Those differ slightly, which adds to the error of any difference between the runs, and can by itself fail a check.", "The shortest contact between the crystal's layers is Ba–Ba, which may be partly a chemical bond, unlike those in the van der Waals crystals of our tests.", "The remaining notes are on the crystal's structure and ground state.", "The magnetic order is undecided, since a rougher run with opposed spins, which are slight within the atomic spheres, ended near or below parallel spins and wasn't followed up."]}, "run_times": {"this_property": ["r²SCAN+rVV10 single point, 2 runs (4 atoms, 1,152 k-points, spin-polarised): 49 to 63 s each on 16 vCPUs (AMD EPYC).", "r²SCAN+rVV10 single point, 2 runs (4 atoms, 144 k-points, spin-polarised, cell with vacuum): 88 s to 3.1 min each on 4 vCPUs (AMD EPYC).", "r²SCAN+rVV10 relaxation in a fixed cell, 4 runs (4 atoms, 144 k-points, spin-polarised, cell with vacuum): from 52 s (3 steps) to 71 s (4 steps) on 16 vCPUs (AMD EPYC), summing to 4.1 min.", "r²SCAN+rVV10 single point with band energies (4 atoms, 144 k-points, bands at 78 k-points, spin-polarised, cell with vacuum): 41 s on 16 vCPUs (AMD EPYC).", "Together these used 2.1 vCPU-hours."]}}